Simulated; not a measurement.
{"formula": "BaPdSi3", "space_group": "I4mm", "property": "electron–phonon coupling and superconductivity", "method": {"name": "Harmonic phonons and their coupling to the electrons by linear response in r²SCAN, without spin–orbit coupling, and then the isotropic Eliashberg equations, with an assumed μ* of 0.13, the conventional value (arXiv:cond-mat/9604124), which we take at the phonons' root mean square energy", "program": "dft", "known_error": "In our tests on 39 superconductors it gave 0.3 to 5.5 times the measured transition temperature, and typically 1.3 times, on 20 its λ was typically 1.5 times the value inferred from experiment, and a few metals that hardly superconduct, or don't, got transitions of up to 12 K."}, "notes": ["The mesh of phonons stands for a supercell 12 Å wide. The electrons' smearing of 0.4 eV, with which the phonons were calculated, can hide a weak charge-density wave. For the sums over the Fermi surface, the phonons and their coupling were interpolated onto a much denser mesh.", "Our own script gets the gap at 0 K, which is Δ and not 2Δ, from the isotropic transition by Mitrović's fit, the coherence length from that gap, and the penetration depth from λ and the plasma energy, as means over directions for a crystal without defects."], "caution": "Some of these results are doubtful; see the notes after them.", "values": {"electron_phonon_coupling_lambda": 0.59, "lambda_by_the_element_that_moves": {"Ba": 0.13, "Pd": 0.1, "Si": 0.37}, "three_lowest_branches_share_of_lambda_percent": 25, "most_strongly_coupled_share_of_the_zone_that_gives_half_of_lambda_percent": 44, "superconducting_temperature_K": 3.1, "superconducting_temperature_at_other_mu_star_K": {"0.10": 4.6, "0.16": 1.9}, "superconducting_temperature_anisotropic_K": 3.3, "superconducting_temperature_by_mcmillans_formula_K": 3.5, "superconducting_temperature_by_allen_and_dynes_formula_K": 3.6, "superconducting_gap_meV": 0.47, "gap_spread_percent": 43, "london_penetration_depth_nm": 50, "coherence_length_nm": 210, "sommerfeld_coefficient_with_phonon_enhancement_mJ_per_K2_per_mol_of_formula_units": 6.6, "states_of_both_spins_at_fermi_level_per_eV_per_atom": 0.35, "plasma_energy_eV": 5.0, "root_mean_square_fermi_speed_1e6_m_per_s": 0.74, "coupling_weighted_logarithmic_mean_phonon_energy_meV": 19, "coupling_weighted_root_mean_square_phonon_energy_meV": 24, "lambda_times_mean_square_phonon_energy_meV2": 330, "phonon_energy_below_which_half_of_lambda_lies_meV": 20, "highest_phonon_energy_meV": 41}, "structure": {"cell": {"a": 4.408, "c": 10.272}, "sites": [["Ba", "2a", 0, 0, 0], ["Pd", "2a", 0, 0, 0.3532], ["Si", "2a", 0, 0, 0.6144], ["Si", "4b", 0, 0.5, 0.2455]], "relaxed_in": "r²SCAN", "starting_structure": "a calculated one from the Materials Project"}, "ground_state": {"method": "r²SCAN", "program": "dft", "energy_above_hull_meV_per_atom": 28, "magnetic_order": "none"}, "notes_on_the_results": {"notes": ["The anisotropic transition temperature is from equations that let the gap vary over the Fermi surface, and follow the density of states away from the Fermi level. At a quarter of that temperature, the middle 90% of the states at the Fermi level have gaps of 0.40 to 0.61 meV, a spread of 43% of their mean.", "With an eighth of the points on the mesh for the Fermi surface, λ comes out within 1%, and the transition within 0.1 K. The full mesh's density of states is within 3% of the converged one. The phonons' own mesh wasn't refined. At q = (0.5, 0, 0.5) in the reciprocal axes of the cell that is given, where a distortion would double the primitive cell, the phonons are merely interpolated, so an instability there could be missed."]}, "run_times": {"this_property": ["r²SCAN single point, 2 runs (5 atoms): 6 s (5×5×5 k-mesh) and 14 s (864 k-points) on 4 vCPUs (Intel Xeon).", "r²SCAN relaxation (5 atoms, 400 k-points, 2 steps): 10 s on 4 vCPUs (Intel Xeon).", "r²SCAN DFPT electron–phonon coupling with its ground state, Boltzmann resistivity and Eliashberg equations (5 atoms, 432 k-points, 16-point q-mesh, 8,192-point fine k- and q-mesh): 82 min on 16 vCPUs (Intel Xeon).", "Together these used 22 vCPU-hours."]}}